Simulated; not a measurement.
{"formula": "Zr2Ni2InSb", "space_group": "I-42d", "property": "elastic stiffness", "method": {"name": "r²SCAN, from the stresses under strains of about 1% with the atoms relaxed, at 0 K", "program": "dft", "known_error": "In our tests of r²SCAN on semiconductors and insulators without moments, the bulk modulus was typically 6% from the measured one (167 crystals), and the shear modulus 4%, mostly too high (57)."}, "notes": ["The constants are the independent ones, in Voigt's notation, with x along a and y in the plane of a and b.", "The first three moduli are a polycrystal's, as Hill's means of Reuss's and Voigt's bounds, and they give the sound speeds and the Debye temperature. The hydrostatic bulk modulus is a single crystal's, in the limit of zero pressure. The minimum conductivity is Cahill's estimate of what vibrations alone would carry in the same solid fully disordered, at high temperature, and isn't the crystal's.", "An elastically stable crystal can still have unstable vibrations.", "The values leave out spin–orbit coupling.", "The remaining notes are on the crystal's structure and ground state.", "In an intermetallic compound, boride, carbide or silicide of a transition metal, the gap in r²SCAN can be too wide as well as too narrow."], "values": {"bulk_modulus_GPa": 129, "shear_modulus_GPa": 77.3, "young_modulus_GPa": 193, "poisson_ratio": 0.25, "elastically_stable": true, "elastic_constants_GPa": {"C11": 251, "C12": 69.0, "C13": 69.9, "C33": 246, "C44": 69.7, "C66": 70.3}, "density_g_per_cm3": 7.8, "hydrostatic_bulk_modulus_GPa": 129, "bulk_modulus_bounds_GPa": [129, 129], "shear_modulus_bounds_GPa": [76.7, 77.8], "universal_anisotropy_index": 0.07, "bulk_over_shear_modulus": 1.68, "young_moduli_along_x_y_z_GPa": [220, 220, 215], "linear_compressibilities_along_x_y_z_per_TPa": [2.56, 2.56, 2.61], "longitudinal_sound_speed_km_per_s": 5.46, "transverse_sound_speed_km_per_s": 3.15, "mean_sound_speed_km_per_s": 3.49, "debye_temperature_K": 390, "minimum_lattice_thermal_conductivity_W_per_m_K": 0.92}, "structure": {"cell": {"a": 6.107, "c": 12.239}, "sites": [["Zr", "8c", 0, 0, 0.2459], ["Ni", "8d", 0.2598, 0.25, 0.125], ["In", "4a", 0, 0, 0], ["Sb", "4b", 0, 0, 0.5]], "relaxed_in": "r²SCAN", "starting_structure": "a calculated one from the Open Quantum Materials Database"}, "ground_state": {"method": "r²SCAN", "program": "dft", "energy_above_hull_meV_per_atom": 0, "magnetic_order": "none"}, "run_times": {"this_property": ["r²SCAN relaxation in a fixed cell for the elastic constants, 4 runs (12 atoms, 245 k-points, 3 steps): 27 to 46 s each on 16 vCPUs (AMD EPYC), summing to 2.4 min."]}}